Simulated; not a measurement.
{"formula": "KCrP2Se4S3", "space_group": "C2", "property": "magnetic ground state among collinear orders", "method": {"name": "r²SCAN+rVV10", "program": "dft", "known_error": "On insulators without a U in our tests, it told rightly whether a magnet has a net moment or is an antiferromagnet in 124 of 135, missed measured ordered moments by 0.4 μB on average, and gave an order to 9 of 22 that really have none. Its competing phases and elements may have used any of our builds. Put on one zero, their energies agreed within 0.13 meV per atom in nine of ten, but about one magnetic run in fifty ended in another state."}, "notes": ["The moments are spins alone, and a site's is that within a sphere whose radius is about 0.4 of its atom's shortest bond.", "Without a U, the gap in r²SCAN+rVV10 of a compound with moments on an open d shell can be several times too narrow."], "caution": "Some of these results are doubtful; see the notes after them.", "values": {"magnetic_order": "antiferromagnetic", "kind_of_order_is_decided_in_this_method": true, "net_moment_μB_per_formula_unit": 0.0, "site_moments_μB": {"Cr": [2.76, -2.76]}, "list_of_orders": [{"order": "the ground state's order (spins opposed in none of the Cr–Cr pairs at 6.43 Å and all at 6.63 Å)", "energy_meV_per_magnetic_atom": -5.9}, {"order": "spins opposed in none of the Cr–Cr pairs at 6.43 Å and half at 6.63 Å", "energy_meV_per_magnetic_atom": -4.8}, {"order": "spins opposed in all of the Cr–Cr pairs at 6.43 Å and all at 6.63 Å", "energy_meV_per_magnetic_atom": -4.8}, {"order": "spins opposed in all of the Cr–Cr pairs at 6.43 Å and half at 6.63 Å", "energy_meV_per_magnetic_atom": -3.8}, {"order": "parallel spins", "energy_meV_per_magnetic_atom": 0}]}, "structure": {"cell": {"a": 8.712, "b": 9.998, "c": 6.431, "beta": 100.06}, "sites": [["K", "2a", 0, 0, 0], ["Cr", "2b", 0, 0.4725, 0.5], ["P", "4c", 0.2032, 0.8225, 0.5773], ["Se", "4c", 0.1521, 0.6453, 0.7495], ["Se", "4c", 0.1864, 0.2985, 0.6995], ["S", "2b", 0, 0.947, 0.5], ["S", "4c", 0.1576, 0.4499, 0.2303]], "relaxed_in": "r²SCAN+rVV10", "starting_structure": "a calculated one from the Open Quantum Materials Database"}, "ground_state": {"method": "r²SCAN+rVV10", "program": "dft", "energy_above_hull_meV_per_atom": 4}, "notes_on_the_results": {"notes": ["By their coarse meshes of k-points, the list's energies can be several meV off.", "The crystal's relaxation moved far from the starting structure.", "Spins are parallel out to 6.43 Å, and opposed in all of the Cr–Cr pairs at 6.63 Å and in all at 8.69 Å. The spins form alternating (010) layers, 5.0 Å apart. With its spins parallel, the net moment is 3.00 μB per formula unit, which counts the spin outside the spheres too.", "This is the lowest state found from seven collinear starts. The list's distances and energies, per Cr, are from rougher runs with fewer k-points, on the structure relaxed from parallel spins. With the full k-points, and relaxed only where that promised a gain, this state lies 6.0 meV per Cr below parallel spins. Relaxing this order promised next to no gain, so its structure is the one to which the parallel start relaxed. The list leaves out further states, from +0.2 up."]}}